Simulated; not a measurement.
{"formula": "Ra2PI", "space_group": "R-3m", "property": "refractive index and optical absorption", "method": {"name": "r²SCAN+rVV10 by independent particles, moved to HSE06's gap, without excitons, local fields, phonons or spin–orbit coupling", "program": "dft", "known_error": "In our tests on 54 crystals with direct gaps over 1.2 eV, it missed the refractive index measured below the gap by 3% on average, while Abbe numbers were about a quarter too high, and absorption near the edge was often only half the measured."}, "notes": ["If p, d or f levels of I form a band edge, spin–orbit coupling mixes them, which can brighten a weak or forbidden transition, though not one that parity forbids.", "The onsets share the error of HSE06's gap. In our tests on 150 semiconductors to which it gave 1 to 4 eV, HSE06 missed the measured gap by 0.3 eV on average, and was up to about 1 eV too narrow in ionic ones.", "Coordinates of k are in the reciprocal axes of the conventional cell.", "The remaining notes are on the crystal's structure and ground state.", "Nearly all the compounds of Ra from which the hull is built are copies of like elements' compounds, so a missing competing phase is likelier than usual.", "The gap in r²SCAN+rVV10 is typically 20 to 30% too narrow, by our tests.", "With spin–orbit coupling a gap in r²SCAN+rVV10 is usually too narrow, so it needn't be nearer the real one than the gap without."], "caution": "Some of these results are doubtful; see the notes after them.", "values": {"refractive_index_at_long_wavelengths": 2.31, "electronic_permittivity": 5.35, "refractive_index_at_589_nm": 2.64, "refractive_index_at_589_nm_by_polarisation": {"across c": 2.66, "along c": 2.59}, "birefringence_at_long_wavelengths": 0.007, "birefringence_at_589_nm": 0.067, "abbe_number": null, "onset_of_direct_absorption_at_1_per_μm_eV": 1.97, "onset_above_band_gap_eV": 0.04, "onset_of_direct_absorption_at_10_per_μm_eV": 2.71, "direct_absorption_at_589_nm_per_μm": 3.0, "efficiency_of_an_ideal_solar_cell_0.5_μm_thick_by_direct_absorption_percent": 22.7}, "structure": {"cell": {"a": 4.858, "c": 25.562}, "sites": [["Ra", "6c", 0, 0, 0.2663], ["P", "3a", 0, 0, 0], ["I", "3b", 0, 0, 0.5]], "relaxed_in": "r²SCAN+rVV10", "starting_structure": "a guess, made by putting other elements into another crystal's structure, with its cell estimated from like compounds, by learned potentials and a fit to DFT's volumes"}, "ground_state": {"method": "r²SCAN+rVV10", "program": "dft", "energy_above_hull_meV_per_atom": 0, "magnetic_order": "none"}, "notes_on_the_results": {"notes": ["Every transition is moved up by 0.47 eV, which makes the least direct gap 1.93 eV, as in HSE06. That is also its band gap.", "The transition across r²SCAN+rVV10's least direct gap, at the zone-boundary point k = (0, 0.5, 1), is weak: its Kane energy 2|p|²/m is 0.19 eV, as a mean over polarisations (0.11 across c and 0.36 along c). The first transition at that point whose mean Kane energy is 1 eV or more lies 2.53 eV higher.", "The polarisations' onsets lie close together: their spread, from where one reaches 1 per μm to where all do, is 0.01 eV.", "Up to 9 eV, the mean ε₂, smoothed by 0.1 eV, has 5 peaks, of which the lowest in energy and the most prominent are 4.6 at 3.8 eV, 5.8 at 4.6 eV, 5.2 at 7.0 eV and 4.7 at 7.8 eV.", "Light of 589 nm lies above the direct gap, so the index there is the real part of a complex one, which we haven't tested and which can change fast with the wavelength. The mean index rises by 0.1575 from 656 to 486 nm, for an Abbe number of 10.4, which doesn't count, since the crystal absorbs at or near those wavelengths.", "Sunlight (AM1.5G) offers 16.2 mA/cm² above the band gap of 1.93 eV, of which a film 500 nm thick on a mirror, with no reflection at its front, absorbs 15.1. With only the radiative loss of a perfect absorber with that gap, a film's efficiency would be 22.7%.", "Spin–orbit coupling, which is left out, narrows the least direct gap by 0.13 eV, and may move the onsets by as much."]}, "run_times": {"this_property": ["HSE06 single point with band energies (4 atoms, 108 k-points, bands at 2 k-points): 26 s on 16 vCPUs (Intel Xeon).", "r²SCAN+rVV10 single point with independent-particle optics, 2 runs (4 atoms, 108 k-points): 33 s (1 k-point for the optics, 19 empty bands) and 5.6 min (40 empty bands, k·p interpolation between the k-points) on 4 vCPUs (Intel Xeon).", "Together these used 31 vCPU-minutes."]}}